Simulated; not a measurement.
{"formula": "Ti4InAl", "space_group": "C2/m", "property": "magnetic ordering temperature, exchange couplings and magnons", "method": {"name": "r²SCAN linear response, with a classical Monte Carlo", "program": "The DFT code and UppASD 6.0.2"}, "notes": ["The spins are turned slightly, with all the electrons free to relax, and the energy is mapped on E = −Σ J e·e over pairs of unit vectors, so a positive J favours parallel spins.", "The model leaves out anisotropy, which can hold a collinear order against a small gain.", "The Curie–Weiss temperature is much rougher than an ordering temperature, and can have the wrong sign where couplings compete.", "A coupling's neighbours are the number of such pairs that an atom of its first site has, on average.", "An element's sites are numbered as they come in the structure."], "caution": "Some of these results are doubtful; see the notes after them.", "values": {"neel_temperature_K": null, "mean_field_temperature_K": null, "curie_weiss_temperature_K": -477, "model_keeps_the_order": false, "magnon_bandwidth_meV": null, "mean_spins_with_what_they_induce_μB": {"Ti1": 0.87, "Ti2": 0.31}, "chief_couplings": [{"pair": "Ti2–Ti2", "distance_Å": 2.79, "neighbours": 2, "spins": "half opposed", "J_meV": -3.3}, {"pair": "Ti2–Ti2", "distance_Å": 3.04, "neighbours": 2, "spins": "opposed", "J_meV": -7.5}, {"pair": "Ti1–Ti2", "distance_Å": 2.86, "neighbours": 2, "spins": "half opposed", "J_meV": -6.1}, {"pair": "Ti1–Ti2", "distance_Å": 3.01, "neighbours": 1, "spins": "parallel", "J_meV": 1.0}, {"pair": "Ti1–Ti2", "distance_Å": 4.27, "neighbours": 2, "spins": "opposed", "J_meV": -2.1}, {"pair": "Ti1–Ti1", "distance_Å": 2.98, "neighbours": 2, "spins": "half opposed", "J_meV": -11.9}, {"pair": "Ti1–Ti1", "distance_Å": 3.04, "neighbours": 2, "spins": "opposed", "J_meV": -38.6}, {"pair": "Ti1–Ti1", "distance_Å": 5.12, "neighbours": 4, "spins": "half opposed", "J_meV": 3.2}, {"pair": "Ti1–Ti1", "distance_Å": 5.98, "neighbours": 1, "spins": "opposed", "J_meV": -4.7}]}, "structure": {"cell": {"a": 9.777, "b": 3.035, "c": 7.727, "beta": 113.13}, "sites": [["Ti", "4i", 0.3326, 0, 0.1759], ["Ti", "4i", 0.3329, 0, 0.6582], ["In", "2a", 0, 0, 0], ["Al", "2c", 0, 0, 0.5]], "relaxed_in": "r²SCAN", "starting_structure": "a calculated one from the Alexandria database"}, "ground_state": {"method": "r²SCAN", "program": "dft", "energy_above_hull_meV_per_atom": 39, "magnetic_order": "antiferromagnetic", "kind_of_order_is_decided_in_this_method": null}, "notes_on_the_results": {"notes": ["The state that began with all its spins parallel has lost its moments, and lies 7.4 meV per spin above this order in r²SCAN, which is far less than parallel spins do in the model. So its spins don't follow the model, and none of these values can be relied on.", "In this calculation it is a metal.", "All of one atom's couplings add up to: Ti1 +85.6, Ti2 +16.0 meV. In such a sum each counts as positive where it favours this order. The model fades them out between 12 and 24 Å, and each sum is of the faded ones, though the chief couplings are given whole. Pairs that the crystal's symmetry relates have different couplings in this order, which no Heisenberg model on a rigid lattice would give. One cause may be that the order strains the cell, so that the pairs' lengths differ from those listed by up to 0.04 Å. The couplings are therefore averaged, and then add up to: Ti1 +91.5, Ti2 +15.7 meV. In the model, parallel spins lie 77 meV per spin above this order, with the structure held.", "Cooled in UppASD, the model ends in another collinear order, 2.6 meV per spin below this order. That gain is 8.7% of the cooled state's energy. In that state the Ti1–Ti2 pairs at 3.73 Å that are opposed in this order have a mean cosine of +1.00, and the Ti1–Ti2 pairs at 4.00 Å that are parallel in this order have a mean cosine of −1.00. That is for the averaged couplings. With those that were calculated, a small turn lowers this order's energy markedly, so a canted state or another order may lie lower.", "In a classical Monte Carlo (UppASD) the cooled state orders at 162 K, against 377 K in mean field. Since that state isn't the collinear order that was calculated, neither of its temperatures is given as a value. Couplings from small turns may not hold so far from the calculated order, so they suggest only that turning some spins would lower it. In one direction its order has next to no stiffness, since its layers or chains are hardly coupled or since couplings cancel, and a lone layer or chain of such spins never quite orders. So the Monte Carlo's figure is only an estimate: the temperature at which the order spreads across the finite sample that was simulated, or across one of its layers. Whether and where the real crystal orders would depend on its anisotropy and on quantum fluctuations, which are left out.", "The response is on a k-mesh of 480 points, with a smearing of 0.1 eV.", "A metal's distant couplings converge slowly. In our test on 142 metals of up to 16 atoms, by the force theorem, a k-mesh 1.5 times as fine, with the couplings faded out by 36 Å, changed the mean-field temperature by a median 1%. It changed those stiffnesses and magnon speeds that we would give as values by a median 3%, and one in ten by over 14%, and it reversed the order's stability against small turns in 9 of the metals.", "The remaining notes are on the crystal's structure and ground state.", "Whether the kind of order is decided isn't given, since it didn't pass our checks.", "Only some starts reach its moments, and DFT often gives such a metal moments that the real one lacks, so this one's may not be real.", "In its magnetic order, a distortion strains the crystal by up to 0.8% and shifts atoms by up to 0.02 Å, which is averaged out in the structure that is given."]}, "run_times": {"this_property": ["r²SCAN single point (12 atoms, 80 k-points, spin-polarised, light settings): 8 s on 16 vCPUs (AMD EPYC).", "r²SCAN single point with exchange couplings (12 atoms, 480 k-points, spin-polarised): 50 min on 16 vCPUs (Intel Xeon).", "UppASD, classical Heisenberg Monte Carlo temperature scan with the model's ground state (8 spins and 8,748 couplings per cell, supercells of some thousands of spins): 21 min on 4 vCPUs (AMD EPYC).", "Together these used 15 vCPU-hours."]}}